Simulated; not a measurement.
{"property": "capture of carriers at a defect's level", "host": "Hf₀.₅Zr₀.₅O₂ in hafnia's polar orthorhombic form, with Hf and Zr in alternate (001) planes", "formula": "HfZrO4", "space_group": "Pc", "defect": "an interstitial O", "symbol": "O_i", "level": "(0/-1)", "series": ["Capture at the levels of O_i in Hf₀.₅Zr₀.₅O₂ in hafnia's polar orthorhombic form, with Hf and Zr in alternate (001) planes", "Capture at the (0/-1) level of O_i in Hf₀.₅Zr₀.₅O₂ in hafnia's polar orthorhombic form, with Hf and Zr in alternate (001) planes, alone and with a neighbouring defect", "Capture at the (0/-1) level of interstitials in Hf₀.₅Zr₀.₅O₂ in hafnia's polar orthorhombic form, with Hf and Zr in alternate (001) planes", "Capture at the (0/-1) level of interstitial O, in several hosts"], "method": "Every value is calculated by DFT, and not measured, in our plane-wave PAW DFT code. Each is under its method's name: the screened hybrid HSE06; DD-r²SCAN, which is r²SCAN with a share of 1/ε∞ = 0.205 of unscreened exact exchange; the middle-range hybrid HISS; or plain r²SCAN, whose gap is too narrow. The cell has 144 sites, on r²SCAN's lattice, with one mean-value k-point and smooth cutoffs centred on 510 eV (HSE06 and HISS) and 540 eV (DD-r²SCAN and r²SCAN). Each charge's start came from a search of many sites, shapes and spins in r²SCAN and HSE06, on an earlier build. HSE06 relaxed those starts. To find two states that a downhill path joins, one charge's structure is then given the other charge and relaxed. Each method relaxed both states at those spins, and followed each along the line through the minima, with closed shells kept unpolarised. Lower electronic states were searched for at both minima's structures, and not at the other points. The points take a looser SCF tolerance than the default, which moved a test's energy by under 0.2 meV. Where the carrier leaves its orbital on the defect, the difference of the two curves is extended as a straight line. Levels have Kumagai and Oba's correction (Phys. Rev. B 89, 195205), and count from that method's own band edges. The ions beyond the cell are added, as a second vibration that a point charge displaces, to the relaxation energies, Huang–Rhys factors, light, barriers and cross-sections. Cross-sections follow Alkauskas, Yan and Van de Walle (Phys. Rev. B 90, 075202), on each method's anharmonic curves. All take HSE06's electron–phonon coupling with the bands within 26 meV of the edge, uncorrected for the cell's charge, and a point charge's Sommerfeld factor at HSE06's harmonic mean mass. That analysis is by our own code. There is no spin–orbit coupling, dispersion term, vibrational entropy or narrowing of the gap by vibrations.", "lab_check": {"result": "This kind missed most of the marks that were set before it was compared with measurements. Only its levels passed. The figures are HSE06's, mostly for Si, Ge and GaN, and no gate oxide or silicon nitride was checked.", "levels": "Passed in HSE06 and DD-r²SCAN, and missed in the other two. 55 of 57 were found, and missed by 0.13 eV on average (10% of the gap), and by up to 0.67. DD-r²SCAN's missed by 0.13, HISS's by 0.18 and r²SCAN's by 0.28. Differences within a host missed by 0.14 eV, which is 90% of their mean size, though those over 0.2 eV had the right sign in 93% of pairs. The only three in oxides (Ga₂O₃ and ZnO) were all about 0.4 eV too shallow (34 to 71% of their depth). HSE06's gaps of GaN and AlN are 8% too narrow, and the other hybrids' 5 to 16% too wide. Oxides' gaps may be further off.", "relaxation_energies": "Missed. 20 were too large by 0.17 eV on average (53% of the measured mean), as an offset and not a factor, and the other hybrids' were larger still. In GaN about 0.07 eV of that comes from how the measured ones are defined. Changes within a host were good to 28%, and those over 0.1 eV had the right sign in 96% of pairs. Ten phonon energies were 37% too low, largely as they leave out the ions beyond the cell.", "light": "Missed. All 16 energies were too low, by 0.45 eV on average (17%; DD-r²SCAN's missed by 12% and HISS's by 11%) and by up to 1.3 in ZnO, though changes over 0.2 eV within a host all had the right sign. Ten widths in GaN were within 11% on average, but their order was unreliable.", "cross_sections": "Missed badly. 30 of 44 got a value. The 16 that release under three times their relaxation energy were off by a median factor of 10, and by up to 10⁵. The other 14 were off by a median factor of about 6,000, and by up to 10¹⁰ or more, nearly all too low, as were all 7 at attractive centres.", "barriers": "Missed. The cross-sections' own had a value for only 11, which missed by 0.02 eV on average, or as much as their size. Of the 16 classical barriers on the curves, 8 were under 0.1 eV, and the rest were 0.12 to 2.3 eV. So a high barrier or a small cross-section here doesn't show that the real capture is slow."}, "known_error": "A random sample, of 69 levels of 25 defects, was repeated in HSE06 in a cell about twice as large, at one k-point. In gaps over 2 eV the levels moved by 0.3% of the gap on average, the relaxation energies by 1.5% of their mean and the barriers by 5% of theirs. In narrower gaps those were 1.3%, 7% and 27%, the last mostly in a few cases. Cross-sections typically moved under twofold, but at worst by over 10⁵ (in Ge). By the later, fuller set of those repeats, about one in nine distances between the minima, and one in seven Huang–Rhys factors, moved by 10% or more. Searching 26 crossings in all coordinates changed their barriers by about 20% of their mean, and lowered 5 by over 0.1 eV. In a small cell, VASP's HSE06 repeated 172 sums of the two relaxation energies to 0.3% of their mean in the wider gaps, and to 0.5% in the narrower. In one more it ended in another electronic state, and was 55% higher. A barrier that rests on an extended curve is rough. Searching 61 defects again, with three times the random moves, found a lower state at 7 of their 183 stable charges (4%).", "definitions": "Q is the mass-weighted distance along the straight line from the higher charge's minimum (x = 0) to the lower's (x = 1). A charge's relaxation energy is its energy at the other's structure above its own minimum. Its phonon energy is from the cell's curvature along Q about that minimum, and its Huang–Rhys factor counts the phonons in its relaxation. A barrier on the curves is the least classical energy at which the two states meet, with the carrier at its band's edge. Tunnelling or a crossing off the line can make a real activation energy far lower, and a repulsive centre's field adds to it. Marcus's is (released − λ)²/4λ, for the mean relaxation energy λ, where the two are within twofold. A capture is inverted if it releases more than the final charge's relaxation energy. Light's energies are vertical ones, between the level and that band's edge. They're given where they lie in the gap and both charges keep the carrier on the defect, and don't show that it glows. A width is at half height, for a Gaussian. It takes one vibration along the line for all those in the cell, and so is narrower than they would give wherever soft and stiff ones both take part. A cross-section is for direct capture by many phonons alone, into one final structure, and is the coefficient over √(3kT/m), with the density-of-states mass. It leaves out capture through excited or hydrogen-like states, other vibrations, Auger capture and light, so a real one can be far larger. The carrier is taken to be in its band, though many oxides trap holes by themselves. A host's atom between the sites, with an empty site beside it, has sometimes just swung aside by about 1 Å, with its bonds whole. A small v is a vacancy.", "notes_with_values_in_HSE06_unless_they_name_another_method": ["In this host HSE06 traps a hole with no defect, about 0.35 eV from its band's edge. So a defect binds one only by as much as its level is deeper than that.", "Some of these results are doubtful; see the notes after them."], "band_gap_eV": {"HSE06": 5.62, "DD-r²SCAN": 6.33, "HISS": 6.49, "r²SCAN": 4.47}, "level_above_valence_band_eV": {"HSE06": 2.89, "DD-r²SCAN": 3.11, "HISS": 3.56, "r²SCAN": 1.85}, "distance_between_the_minima_u½Å": {"HSE06": 3.65, "DD-r²SCAN": 3.61, "HISS": 3.65, "r²SCAN": 3.63}, "longest_move_of_an_atom_Å": {"HSE06": 0.42, "DD-r²SCAN": 0.41, "HISS": 0.43, "r²SCAN": 0.39}, "part_of_each_relaxation_energy_from_ions_beyond_the_cell_eV": 0.29, "states": [{"charge": 0, "net_spin_μB": 0, "structure_in_HSE06": "One O lies 0.75 Å from a 3-fold site of O, with 1 O at 1.42 Å, 2 Hf at 2.09 to 2.75 Å and 2 Zr at 2.16 to 2.85 Å. Of the host's other atoms, these have drawn together: Hf–O from 3.44 to 2.77 Å. Of the host's other atoms, these have drawn apart: Hf–O from 2.13 to 2.97 Å.", "relaxation_energy_eV": {"HSE06": 2.87, "DD-r²SCAN": 2.92, "HISS": 3.43, "r²SCAN": 2.11}, "phonon_energy_meV": {"HSE06": 58, "DD-r²SCAN": 59, "HISS": 63, "r²SCAN": 54}, "Huang_Rhys_factor": {"HSE06": 48.0, "DD-r²SCAN": 48.0, "HISS": 54.0, "r²SCAN": 37.0}}, {"charge": -1, "net_spin_μB": 1, "structure_in_HSE06": "One O lies between the sites, with 4 O at 2.00 to 2.53 Å, 2 Zr at 2.07 to 2.09 Å and 1 Hf at 2.34 Å. Of the host's other atoms, these have drawn together: O–Hf from 3.28 to 2.44 Å. Of the host's other atoms, these have drawn apart: Zr–O from 2.16 to 2.88 Å.", "relaxation_is_a_rough_one_from_an_extended_curve_in": "HSE06, DD-r²SCAN, HISS and r²SCAN", "relaxation_energy_eV": {"HSE06": 3.95, "DD-r²SCAN": 4.1, "HISS": 4.44, "r²SCAN": 3.54}, "phonon_energy_meV": {"HSE06": 42, "DD-r²SCAN": 43, "HISS": 44, "r²SCAN": 40}, "Huang_Rhys_factor": {"HSE06": 90.0, "DD-r²SCAN": 93.0, "HISS": 99.0, "r²SCAN": 86.0}}], "electron_capture": {"reaction": "O_i(0) + e⁻ → O_i(-1)", "centre": "neutral", "energy_released_eV": {"HSE06": 2.72, "DD-r²SCAN": 3.22, "HISS": 2.93, "r²SCAN": 2.62}, "barrier_rests_on_an_extended_curve_in": "HSE06, DD-r²SCAN, HISS and r²SCAN", "barrier_on_the_curves_eV": {"DD-r²SCAN": 0.05, "r²SCAN": 0.07}, "Marcus's_barrier_eV": {"HSE06": 0.03, "DD-r²SCAN": 0.01, "HISS": 0.06, "r²SCAN": 0.0}, "absorbed_light_that_frees_the_carrier_eV": {"HSE06": 5.59, "DD-r²SCAN": 6.14, "HISS": 6.36}, "direct_multiphonon_cross_section_at_300_K_cm²": {"HSE06": 1.1e-17, "DD-r²SCAN": 7.2e-17, "HISS": 3.5e-18, "r²SCAN": 4.5e-17}, "its_range_among_the_hybrids_in_decades": 1.3, "in_HSE06": {"coupling_eV_per_u½Å": 0.0046, "coupling_taken_at": "O_i(-1)", "Sommerfeld_factor_at_300_K": 1.0, "coefficient_at_300_K_cm³_per_s": 9.9e-11, "cross_section_cm²": {"150 K": 7.3e-18, "450 K": 1.8e-17}, "its_activation_energy_near_300_K_eV": 0.03}}, "hole_capture": {"reaction": "O_i(-1) + h⁺ → O_i(0)", "centre": "attractive", "energy_released_eV": {"HSE06": 2.89, "DD-r²SCAN": 3.11, "HISS": 3.56, "r²SCAN": 1.85}, "barrier_on_the_curves_eV": {"HSE06": 0.0, "DD-r²SCAN": 0.01, "HISS": 0.0, "r²SCAN": 0.02}, "Marcus's_barrier_eV": {"HSE06": 0.02, "DD-r²SCAN": 0.01, "HISS": 0.01, "r²SCAN": 0.08}, "emitted_light_eV": {"DD-r²SCAN": 0.19, "HISS": 0.14}, "no_cross_section": "No usable electron–phonon coupling was obtained."}, "agreement_between_methods": {"the_level_lies": {"in the gap's upper half": "HSE06 and HISS", "in the gap's lower half": "DD-r²SCAN and r²SCAN"}, "the_lower_barrier_on_the_curves_is": {"the hole's": "HSE06 and HISS", "neither, within 0.05 eV or both too high": "DD-r²SCAN and r²SCAN"}, "the_electron's_capture_is": {"not inverted": "HSE06, DD-r²SCAN, HISS and r²SCAN"}, "the_hole's_capture_is": {"inverted": "HSE06, DD-r²SCAN and HISS", "not inverted": "r²SCAN"}, "range_of_λ_among_the_hybrids_as_percent_of_its_mean": 15}, "atoms_in_HSE06": {"orbital_that_takes_the_carrier": "By Löwdin's projections at x = 0.5 and one k-point, which can make like atoms differ, it has 41% on O1 (mostly p) and 38% on O2 (mostly p), and 1% on the half of the atoms that is furthest from the defect.", "bonds_and_near_distances_that_change_most_Å_from_0_to_-1": ["O1–O2 1.417 → 2.000", "Hf3–O2 2.772 → 2.338", "O1–Hf2 2.749 → 2.438", "Zr1–O5 2.389 → 2.513", "Zr1–O9 2.132 → 2.235", "Hf1–O2 2.967 → 3.063"], "columns": "atom | place at x = 0, in Å from the defect's middle | move to x = 1, in Å | moments at x = 0 and 1, in μB | Bader charges likewise", "nearest_atoms": ["O1 | 0.00 0.00 0.00 | 0.12 -0.18 -0.16 | 0.00 0.51 | -0.72 -1.00", "O2 | 0.11 0.46 1.33 | -0.18 0.25 0.29 | 0.00 0.36 | -0.72 -1.10", "Hf1 | -0.46 1.49 -1.39 | 0.02 -0.06 0.06 | 0.00 0.00 | 2.77 2.78", "Zr1 | -0.82 -1.39 1.44 | 0.06 0.16 0.00 | 0.00 0.00 | 2.72 2.73", "O3 | 1.29 0.39 -2.08 | 0.02 0.01 -0.05 | 0.00 0.02 | -1.36 -1.35", "O4 | -1.40 -0.20 -2.06 | -0.04 0.02 -0.06 | 0.00 0.02 | -1.36 -1.36", "O5 | 0.86 -2.39 0.08 | 0.06 -0.08 -0.02 | 0.00 0.01 | -1.37 -1.35", "O6 | -2.55 -0.32 0.66 | 0.01 0.04 -0.03 | 0.00 0.00 | -1.36 -1.37", "Hf2 | 2.14 -1.25 -1.19 | -0.04 0.03 0.04 | 0.00 0.01 | 2.79 2.79", "O7 | 0.84 2.62 0.03 | -0.01 0.02 0.01 | 0.00 0.00 | -1.39 -1.40", "O8 | 2.68 -0.27 0.62 | -0.01 -0.01 0.07 | 0.00 0.00 | -1.37 -1.37", "Hf3 | -0.41 1.40 3.89 | 0.02 -0.01 -0.06 | 0.00 0.03 | 2.79 2.78", "O9 | -2.03 -2.68 2.63 | 0.01 0.03 -0.01 | 0.00 0.00 | -1.39 -1.39"]}, "curves_in_HSE06": {"columns": "x | Q in u½Å | the cell's energy in eV above its own minimum, of O_i(0) | of O_i(-1). Brackets mark a point that the curve leaves out, as one charge's electrons are changing their state there or before it, and a dash one that wasn't obtained.", "points": ["-0.59 | -2.15 | 2.624 | (5.336)", "-0.45 | -1.65 | 1.427 | (4.148)", "-0.31 | -1.14 | 0.626 | (3.356)", "-0.19 | -0.68 | 0.204 | (2.941)", "0.00 | 0.00 | 0.000 | (2.746)", "0.25 | 0.91 | 0.278 | 2.040", "0.50 | 1.83 | 0.937 | 0.850", "0.75 | 2.74 | 1.760 | 0.194", "1.00 | 3.65 | 2.582 | 0.000", "1.21 | 4.41 | 3.194 | 0.114", "1.48 | 5.42 | (3.887) | 0.567", "1.78 | 6.51 | (4.593) | 1.375", "2.11 | 7.69 | – | 2.668"]}, "host_crystal": {"primitive_cell_Å": ["0.0000 5.0511 0.0000", "-0.0077 0.0000 5.0781", "5.2654 0.0000 -0.0080"], "supercell_matrix": [[-2, 1, -1], [1, -2, -1], [-1, -2, 1]], "nearest_image_Å": 12.5, "means_over_directions_in_r²SCAN": {"optical_permittivity": 4.88, "static_permittivity": 23.6, "mean_longitudinal_optical_phonon_meV": 83}, "masses_of_one_band_and_valley_in_HSE06": {"electron": {"density_of_states": 1.8, "harmonic_mean": 1.8}, "hole": {"density_of_states": 2.5, "harmonic_mean": 1.7}}}, "notes_on_the_results": {"notes_with_values_in_HSE06_unless_they_name_another_method": ["At the other charge's structure O_i(0) has a lower electronic state than the one whose values are given: by 0.17 eV in HSE06 (net spin 0 μB), 0.31 eV in DD-r²SCAN (net spin 0 μB), 0.41 eV in HISS (net spin 0 μB) and 0.05 eV in r²SCAN (net spin 0 μB).", "O_i(-1) is never the lowest charge (a negative U), by at least 0.57 eV: 0 and -2 are equal at 2.32 eV from the valence band's edge."]}, "run_times": ["HSE06 relaxation and search for lower electronic states in our DFT code, 3 runs (145 atoms): 28 to 36 s each on one H200.", "HSE06 in our DFT code: both charges' relaxations, the points of both curves, and the searches for lower electronic states (145 atoms): 258 s on one H200.", "HSE06 relaxation of the perfect supercell, and band edges in the primitive cell, in our DFT code (144 atoms): 24 s on one H200.", "HSE06 electron–phonon couplings with the band edges in our DFT code (145 atoms): 106 s on one H100.", "DD-r²SCAN in our DFT code: both charges' relaxations, the points of both curves, and the searches for lower electronic states (145 atoms): 303 s on one H200.", "DD-r²SCAN relaxation of the perfect supercell, and band edges in the primitive cell, in our DFT code (144 atoms): 24 s on one H200.", "HISS in our DFT code: both charges' relaxations, the points of both curves, and the searches for lower electronic states (145 atoms): 357 s on one H200.", "HISS relaxation of the perfect supercell, and band edges in the primitive cell, in our DFT code (144 atoms): 34 s on one H200.", "r²SCAN in our DFT code: both charges' relaxations, the points of both curves, and the searches for lower electronic states (145 atoms): 667 s on 32 vCPUs (AMD EPYC).", "r²SCAN relaxation of the perfect supercell, and band edges in the primitive cell, in our DFT code (144 atoms): 17 s on 32 vCPUs (AMD EPYC)."]}